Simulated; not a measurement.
{"reaction": "LiI → Li + I", "what": "Loss of I from lithium iodide as a radical, in the gas", "about": "Each species is calculated as one uncharged molecule in vacuum, in its lowest form found, whatever its form in a real solid, liquid or vapour. Molecules are chosen to fill series, and some have never been made.", "series": ["Loss of I from MI as a radical, in the gas", "Loss of X from LiX as a radical, in the gas"], "method": {"program": "The DFT code, in Gaussian basis sets, with all electrons and scalar relativity (X2C).", "structures": "Shapes, conformers and spins were searched with the learned potential OrbMol-v2. The lowest few of each spin were then relaxed in PBE0-D3(BJ), which also gave the harmonic vibrations. That used x2c-TZVPPall on C and H, and the energies' basis on other atoms.", "energies": "Single points on those structures, each with a search for lower electronic states, in x2c-TZVPPall (quadruple zeta from K on) with added diffuse functions, and with no counterpoise correction. Open shells are unrestricted, and so is a singlet where that lowers it. Each species has the spin that is lowest in ωB97M-V, which is the main method. ωB97M(2) is a double hybrid.", "CCSD(T)": "On restricted Hartree–Fock orbitals, in x2c-TZVPPall, plus MP2's change on going to x2c-QZVPPall with added diffuse functions. Hf to Hg instead have cc-pwCVTZ-PP and cc-pwCVQZ-PP, with core potentials. The valence is correlated, with any shells just under it, and the rest is frozen. It isn't extrapolated to a complete basis.", "thermal_terms": "An ideal gas at 1 bar, of rigid rotors with PBE0-D3(BJ)'s unscaled harmonic vibrations. The entropy of modes under about 100 cm⁻¹ is damped by Grimme's formula. Only one conformer counts, so entropies and free energies of floppy molecules are rough. All the methods share these terms, and the spin–orbit shift.", "charges_and_bond_orders": "Intrinsic charges and spin populations come from the DFT code's own form of intrinsic atomic orbitals, and bond orders are Wiberg–Mayer indices in similar orbitals.", "spin_orbit_coupling": "Its shift is that of self-consistent two-component PBE0, in a triple-zeta basis with spin–orbit core potentials on heavy atoms. A light degenerate radical has its first-order lowering instead, and a free F, Cl or Br atom has its hydride's shift plus that lowering (an atom's from the DFT code's built-in PBE atom)."}, "check_against_measurements": "This reaction counts as unchecked, as the check had too few cases like it. On 36 measured main-group bond enthalpies (nearly all to H, halogens or alkyls, and none of them to Ga or In), ωB97M-V is off by a mean of 10 kJ/mol (3.1%), and passes the marks that were set beforehand.", "check_of_the_search": "Of 139 random reactions that were searched again, with 2.5 times the effort and other random starts, 0 of 263 species and 2 of 32 saddles came out over 4 kJ/mol lower. The largest fall in a barrier was 41 kJ/mol (13%). The reaction enthalpies moved by a mean of 0.1 kJ/mol (0.04%). That leaves out 1 whose repeat hadn't ended.", "products_less_reactants": {"enthalpy_at_298_K_kJ_per_mol": {"ωB97M-V": 335.1, "PBE0-D3(BJ)": 328.0, "r²SCAN-D4": 334.4, "ωB97M(2)": 337.5, "CCSD(T)": 337.9}, "agreement": "The 5 values agree on its sign. They span 10 kJ/mol, or 3% of ωB97M-V's.", "its_parts_kJ_per_mol": {"ωB97M-V electronic energy": 367.2, "spin–orbit shift": -32.2, "PBE0-D3(BJ) zero-point energy": -3.0, "heating to 298 K": 3.1}, "PBE0-D3(BJ)_entropy_at_298_K_J_per_mol_K": 88, "ωB97M-V_Gibbs_energy_at_1_bar_kJ_per_mol": {"298 K": 309, "500 K": 291, "700 K": 273}, "D3(BJ)_dispersion's_part_of_PBE0's_value_kJ_per_mol": 2.4}, "the_broken_bond_in_PBE0-D3(BJ)": {"ligand": "I", "distances_Å": {"Li–I": 2.391}, "bond_order": 0.41, "relaxed_force_constant_N_per_m": 97, "ligand's_intrinsic_charge_e": -0.82, "ligand's_Bader_charge_e": -0.91, "electronic_energy_to_part_the_unrelaxed_fragments_kJ_per_mol": 359, "their_relaxation_afterwards_kJ_per_mol": {"the rest": 0, "the ligand": 0}}, "ceilings_on_the_rate": {"method": "A rough ceiling, as no path was searched: the equilibrium constant, times the rate at which the two products would rejoin if every collision of hard spheres 5 Å across did so, and at most kT/h. A barrier to rejoining, a change of spin or the need to line up makes the real rate lower, perhaps by powers of ten. It's the forward rate alone, in the high-pressure limit, so a small molecule at a reactor's pressure can be far slower, and a surface far faster. The rates aren't checked against measurements, and an error of 10 kJ/mol changes one 8-fold at 300 °C. The methods share their entropies, whose error can be tenfold too, and isn't in the spread.", "200 °C": {"log10_of_the_rate_per_s": {"ωB97M-V": -22.2, "PBE0-D3(BJ)": -21.4, "r²SCAN-D4": -22.1, "ωB97M(2)": -22.5, "CCSD(T)": -22.5}, "spread_across_methods_in_powers_of_ten": 1.1, "in_ωB97M-V": {"set_by": "the products' parting", "ΔH_kJ_per_mol": 336, "log10_of_the_prefactor_of_exp(−ΔH/RT)_per_s": 14.9}}, "300 °C": {"log10_of_the_rate_per_s": {"ωB97M-V": -15.8, "PBE0-D3(BJ)": -15.1, "r²SCAN-D4": -15.7, "ωB97M(2)": -16.0, "CCSD(T)": -16.0}, "spread_across_methods_in_powers_of_ten": 0.9, "in_ωB97M-V": {"set_by": "the products' parting", "ΔH_kJ_per_mol": 337, "log10_of_the_prefactor_of_exp(−ΔH/RT)_per_s": 14.9}}, "400 °C": {"log10_of_the_rate_per_s": {"ωB97M-V": -11.3, "PBE0-D3(BJ)": -10.7, "r²SCAN-D4": -11.2, "ωB97M(2)": -11.4, "CCSD(T)": -11.5}, "spread_across_methods_in_powers_of_ten": 0.8, "in_ωB97M-V": {"set_by": "the products' parting", "ΔH_kJ_per_mol": 337, "log10_of_the_prefactor_of_exp(−ΔH/RT)_per_s": 14.9}}}, "species": [{"species": "LiI", "name": "lithium iodide", "formula": "ILi", "spin": "singlet", "starts_relaxed": {"by the learned potential": 8, "by DFT, until clearly higher": 1}, "in_PBE0-D3(BJ)": {"bonds_to_the_centre": [{"ligand": "I", "count": 1, "distances_Å": {"Li–I": 2.391}, "bond_order": 0.41, "relaxed_force_constant_N_per_m": 97, "ligand's_intrinsic_charge_e": -0.82}], "centre's_charge_e": {"intrinsic": 0.82, "Bader": 0.91}, "dipole_moment_D": 7.27, "highest_filled_level_eV": -6.36, "orbital_gap_eV": 4.84, "zero_point_energy_kJ_per_mol": 3.0, "entropy_at_298_K_J_per_mol_K": 232, "strongest_harmonic_infrared_bands_[cm⁻¹,km/mol]": [[501, 103]], "atoms_Å": "Li 0.000 0.000 0.000; I 0.043 0.839 2.239"}}, {"species": "Li", "name": "lithium atom", "formula": "Li", "spin": "doublet", "⟨S²⟩_in_ωB97M-V": 0.75, "in_PBE0-D3(BJ)": {"centre's_intrinsic_spin_population": 1.0, "dipole_moment_D": 0.0, "highest_filled_level_eV": -3.81, "orbital_gap_eV": 3.04, "zero_point_energy_kJ_per_mol": 0.0, "entropy_at_298_K_J_per_mol_K": 139, "atoms_Å": "Li 0.000 0.000 0.000"}}, {"species": "I", "name": "iodine atom", "formula": "I", "smiles": "[I]", "spin": "doublet", "⟨S²⟩_in_ωB97M-V": 0.753}], "run_times": ["search over shapes, conformers and spins, with the learned potential OrbMol-v2 (2 atoms): 9 s on 4 vCPUs (AMD EPYC).", "PBE0-D3(BJ) relaxations and vibrations, in the DFT code, 3 runs (1 to 2 atoms): 6 to 22 s each on 4 vCPUs (AMD EPYC).", "single points in four functionals, with PBE0's charges and bond orders, in the DFT code, 3 runs (1 to 2 atoms): 7 to 37 s each on 4 vCPUs (AMD EPYC).", "PBE0 single points without and with spin–orbit coupling, in the DFT code, 3 runs (1 to 2 atoms): 4 to 7 s each on 4 vCPUs (AMD EPYC).", "CCSD(T) in a triple-zeta basis, and MP2 in a quadruple-zeta one, in the DFT code, 3 runs (1 to 2 atoms): 5 to 9 s each on 4 vCPUs (AMD EPYC).", "PBE0-D3(BJ) single points of the two unrelaxed fragments, in the DFT code (1 atoms): 8 s on 4 vCPUs (AMD EPYC)."]}